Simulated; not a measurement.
{"formula": "La5AuS4", "space_group": "C2/m", "property": "relaxed structure and formation energy", "method": {"name": "r²SCAN+rVV10", "program": "dft", "known_error": "On compounds with a large volume per atom in our tests, it missed measured formation enthalpies by 0.06 eV per atom and volumes by 1.7% on average. Its competing phases and elements may have used any of our builds. Put on one zero, their energies agreed within 0.13 meV per atom in nine of ten, but about one magnetic run in fifty ended in another state."}, "notes": ["A learned potential took the relaxation's first steps, and DFT finished it. No distortion of lower symmetry was looked for, except any that an order of spins or orbitals brings, so the crystal may be unstable against one.", "The values with spin–orbit coupling rest on a further run, with no atom moved. All the others leave it out.", "The hull is built from a list of measured and predicted phases of these elements, in the same method. Most of those were relaxed by a learned potential and then loosely by DFT, which in a few left the potential's cell as it was.", "In our tests the cohesive energies of 22 transition metals missed by 0.4 eV per atom on average, and a compound carries its elements' errors in proportion.", "The states at the Fermi level are averaged over about 0.1 eV.", "A label such as La1 counts that element's sites, in the structure's order.", "The formation energy is relative to double hcp La, fcc Au and orthorhombic S₈.", "Our list of phases has no other structure of this formula, so none was compared."], "values": {"formation_energy_eV_per_atom": -2.1, "energy_above_hull_meV_per_atom": 47, "cohesive_energy_eV_per_atom": 5.83, "band_gap_eV": 0.0, "states_at_fermi_level_per_eV_per_atom": 0.71, "unenhanced_sommerfeld_coefficient_mJ_per_K2_per_mol_of_atoms": 1.67, "density_g_per_cm3": 6.46, "volume_Å3_per_atom": 26.21, "magnetic_order": "none", "formation_energy_with_spin_orbit_eV_per_atom": -2.108, "band_gap_with_spin_orbit_eV": 0.0, "states_at_fermi_level_with_spin_orbit_per_eV_per_atom": 0.63, "dimensions_of_bonding": 3, "is_polar": false, "nearest_neighbours_Å": {"La–S": 2.92, "La–Au": 3.04}, "neighbours": {"La1": "6 S (4 at 2.95 and 2 at 2.96 Å) [LaS₆ octahedron]", "La2": "5 S (1 at 2.92, 2 at 2.95 and 2 at 2.96 Å) and 1 Au at 3.05 Å", "La3": "4 S (2 at 2.94 and 2 at 2.98 Å) and 2 Au at 3.04 Å [LaS₄, with angles of 90, 91, 93 and 175°]", "Au": "6 La (4 at 3.04 and 2 at 3.05 Å) [octahedron, angles 86 to 94°]", "S1": "6 La at 2.94 to 2.98 Å", "S2": "6 La at 2.92 to 2.98 Å"}, "lowest_mixture_of_other_formulas": [{"formula": "LaS", "space_group": "Fm-3m", "share_of_atoms": 0.8, "formation_energy_eV_per_atom": -2.466, "structure_is_from": "the Materials Project"}, {"formula": "LaAu", "space_group": "Cmcm", "share_of_atoms": 0.2, "formation_energy_eV_per_atom": -0.87, "structure_is_from": "the Materials Project"}], "energy_above_that_mixture_meV_per_atom": 47}, "structure": {"cell": {"a": 14.041, "b": 4.162, "c": 10.331, "beta": 119.75}, "sites": [["La", "2a", 0, 0, 0], ["La", "4i", 0.2028, 0, 0.809], ["La", "4i", 0.3944, 0, 0.6034], ["Au", "2c", 0, 0, 0.5], ["S", "4i", 0.2018, 0, 0.2953], ["S", "4i", 0.4021, 0, 0.1001]], "relaxed_in": "r²SCAN+rVV10", "before_relaxation": {"source": "a calculated one from the Alexandria database", "space_group": "C2/m", "cell": {"a": 14.069, "b": 4.18, "c": 10.362, "beta": 119.85}, "sites": [["La", "2a", 0, 0, 0], ["La", "4i", 0.204, 0, 0.8102], ["La", "4i", 0.3926, 0, 0.6056], ["Au", "2c", 0, 0, 0.5], ["S", "4i", 0.203, 0, 0.2954], ["S", "4i", 0.4026, 0, 0.1007]]}}, "notes_on_the_results": {"notes": ["Through its 6 S, La1 shares edges with 12 La, and corners with 6 La (La–S–La 176 to 178°). Through its 5 S, La2 shares edges with 8 La, and corners with 9 La (La–S–La 93 to 180°). Through its 4 S, La3 shares edges with 5 La, and corners with 10 La (La–S–La 90 to 180°). That count leaves out Au.", "No lower state came from starting with parallel or opposed spins."]}, "run_times": {"relaxation_and_ground_state": ["The learned potential PET-MAD, first guess at the structure, which DFT may not use (10 atoms): 11 s on 4 vCPUs (AMD EPYC).", "r²SCAN+rVV10 single point, 3 runs (10 atoms): from 15 s (120 k-points, light settings) to 22 s (36 k-points, spin-polarised) on 4 vCPUs (AMD EPYC), summing to 52 s.", "r²SCAN+rVV10 single point, 10 runs: from 7 s (10 atoms, 160 k-points, light settings) to 61 s (20 atoms, 80 k-points, spin-polarised, light settings) on 16 vCPUs (AMD EPYC), summing to 4.0 min.", "r²SCAN+rVV10 relaxation (10 atoms, 144 k-points, 4 steps): 12 s on 16 vCPUs (AMD EPYC).", "r²SCAN+rVV10 single point with band energies (10 atoms, 200 k-points, bands at 241 k-points): 16 s on 16 vCPUs (AMD EPYC).", "r²SCAN+rVV10 single point with density of states (10 atoms, 81 k-points, 648-point k-mesh for the density of states): 13 s on 16 vCPUs (AMD EPYC).", "r²SCAN+rVV10+SOC single point with density of states (10 atoms, 81 k-points, 648-point k-mesh for the density of states): 53 s on 16 vCPUs (AMD EPYC).", "Together these used 93 vCPU-minutes."]}}